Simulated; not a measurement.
{"formula": "Y3InO6", "space_group": "Cmc2_1", "property": "Bader charges", "method": {"name": "r²SCAN, with Bader's analysis of the density", "program": "our DFT code", "known_error": "In our tests on over 100 crystals, our DFT code's and VASP's mean charges of an element differed by 0.01 e in the median, and by about 0.3 e at most, in perchlorates, where our DFT code's match a calculation with all the electrons."}, "notes": ["Sites are numbered by element in the order of the structure's list, and are given only where an element's atoms differ by 0.05 e or more.", "A Bader charge is not an oxidation state: in a salt it's usually smaller, and in an alloy it also counts how the atoms share the space.", "Our own script averages the atoms' charges, and gives any maximum of the density on a bond between two like atoms of a non-metal or metalloid to those atoms.", "The remaining notes are on the crystal's structure and ground state.", "The gap in r²SCAN is typically 20 to 30% too narrow, by our tests."], "structure": {"cell": {"a": 8.9, "b": 11.124, "c": 5.56}, "sites": [["Y", "4a", 0, 0.1009, 0], ["Y", "8b", 0.1969, 0.3927, 0.0539], ["In", "4a", 0, 0.3209, 0.5692], ["O", "4a", 0, 0.2806, 0.2146], ["O", "4a", 0, 0.4756, 0.7862], ["O", "8b", 0.1608, 0.0187, 0.2756], ["O", "8b", 0.1637, 0.2349, 0.7743]], "relaxed_in": "r²SCAN", "starting_structure": "a calculated one from the Alexandria database"}, "values": {"mean_charges_e": {"Y": 2.23, "In": 1.78, "O": -1.41}, "charges_of_unlike_sites_e": {"O1": -1.36, "O2": -1.4, "O3": -1.45, "O4": -1.4}, "mean_basin_volumes_Å3": {"Y": 12.4, "In": 14.5, "O": 14.3}}, "ground_state": {"method": "r²SCAN", "program": "our DFT code", "energy_above_hull_meV_per_atom": 57, "magnetic_order": "none"}, "notes_on_the_results": {"notes": ["The remaining notes are on the crystal's structure and ground state.", "Another structure of this formula, one built by analogy in space group R-3, lies 49 meV per atom below the crystal."]}, "run_times": {"this_property": ["Our DFT code, r²SCAN single point with Bader charges (20 atoms, 180 k-points): 14 s on 16 vCPUs (AMD EPYC)."]}}